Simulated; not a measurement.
{"formula": "VMn2Al3", "space_group": "P4mm", "property": "magnetocrystalline anisotropy and orbital moments", "method": {"name": "r²SCAN with spin–orbit coupling, in the projected form, by second variation, summed by tetrahedra", "program": "dft", "known_error": "On 20 ferromagnetic metals in our tests, given their measured structures and orders, it had the measured easy direction for 16 and the anisotropy constant within a factor of two for 10, but another order can reverse its sign. r²SCAN has no unique form for spins that can tilt. On 60 random magnets with small cells, in the DFT code but with smearing, older PAW data and coarser k-meshes, the spin–orbit part in its multicollinear form, which we trust less, differed from the projected form's by a median of 21%, and had the other sign for 6. In the projected form, second variation came within 10% of self-consistent runs for 56 of the 58 of those that had both."}, "notes": ["The anisotropy is for 0 K, and includes the dipolar energy. We haven't tested the orbital moments against measurements.", "The remaining notes are on the crystal's structure and ground state.", "r²SCAN can give a metal moments that are too large, or that the real one lacks, and can choose the wrong order.", "r²SCAN's large moments on Mn made several metals' volumes over 5% too large in our tests."], "values": {"anisotropy_constant_MJ_per_m3": -0.33, "anisotropy_energy_meV_per_magnetic_atom": -0.058, "easy_plane_at_right_angles_to": "c", "direction_is_clear_of_the_k_point_error": true, "field_that_turns_it_out_of_the_plane_T": 2.5, "spin_magnetisation_T": 0.33, "orbital_moments_μB": {"spins along c": {"V": -0.02, "Mn1": 0.02, "Mn2": 0.013}, "spins along a": {"V": -0.02, "Mn1": 0.019, "Mn2": 0.011}}}, "structure": {"cell": {"a": 3.121, "c": 8.699}, "sites": [["V", "1a", 0, 0, 0], ["Mn", "1a", 0, 0, 0.3507], ["Mn", "1b", 0.5, 0.5, 0.8542], ["Al", "1a", 0, 0, 0.6884], ["Al", "1b", 0.5, 0.5, 0.178], ["Al", "1b", 0.5, 0.5, 0.5084]], "relaxed_in": "r²SCAN", "starting_structure": "a calculated one from the Open Quantum Materials Database"}, "ground_state": {"method": "r²SCAN", "program": "dft", "energy_above_hull_meV_per_atom": 75, "magnetic_order": "ferrimagnetic"}, "notes_on_the_results": {"notes": ["In the calculated order, spins are opposed in all of the Mn2–V pairs at 2.55 Å and in none of the Mn1–V pairs at 3.05 Å. An element's sites are numbered as they come in the structure. The real crystal's pattern can be another.", "Spin–orbit coupling is added to the collinear state by second variation. In r²SCAN the spin moments within atomic spheres are V 1.86, Mn1 3.14, Mn2 −2.92, Al1 0.05, Al2 −0.06, Al3 −0.05 μB. The magnetic atoms are taken to be those of V, Mn1 and Mn2.", "The spins lie in the plane at right angles to c. Along c they cost 0.058 meV per magnetic atom more, so K = −0.328 MJ/m³, to within about 0.025 from the k-points and how they are summed.", "In meV per magnetic atom, the energy along a less that along c is made of −0.015 from spin–orbit coupling in second variation with smearing, +0.000 from removing the smearing and −0.042 from the dipolar fields between the atoms (without a sample's shape). Half the change in each element's spin–orbit energy is V −0.003, Mn −0.009, Al −0.002. That splits what two elements cause together equally between them, and would add up to the first part if second order were exact.", "Orbital moments are means over a site's atoms, projected on orthogonalised (Löwdin) atomic orbitals, in second variation, and positive where parallel to the atom's spin.", "As a magnet it has no easy axis, and so no magnetic hardness.", "The dipolar part is summed over the spin density of the run without spin–orbit coupling. It leaves out each atom's field on itself, taking an atom to be all the points that lie nearest to it. With touching spheres as the atoms, it would be −0.041 meV per magnetic atom, in place of −0.042.", "In its projected form, r²SCAN sees the spin density only along the direction that is being tested, so a tilt of the spins away from that direction has no exchange field.", "The finest k-mesh has 11,664 points. The directions' energies are summed on it by tetrahedra, which have no smearing but converge more slowly with the k-mesh. The density, the spin and orbital moments and the elements' shares have a Gaussian smearing of 0.1 eV. The PAW data and the cutoff, of 528 eV, are the defaults of the DFT code."]}, "run_times": {"this_property": ["r²SCAN single point (6 atoms, 432 k-points, spin-polarised): 24 s on 4 vCPUs (Intel Xeon).", "NumPy and SciPy, dipolar sum over the spin density: 4 s on 4 vCPUs (Intel Xeon).", "r²SCAN single point with force-theorem magnetic anisotropy, continued from the converged state, 2 runs (6 atoms, 432 k-points, spin-polarised): 2.4 min (3,456-point k-mesh for the non-self-consistent bands) and 6.0 min (11,664-point k-mesh for the non-self-consistent bands) on 4 vCPUs (Intel Xeon).", "Together these used 35 vCPU-minutes."]}}